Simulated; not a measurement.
{"formula": "Ga3Cl7", "space_group": "Pna2_1", "property": "electric field gradients and quadrupole couplings", "method": {"name": "r²SCAN+rVV10", "program": "dft", "known_error": "In our tests on 74 crystals, 83 quadrupole couplings of various elements lay typically 10% from the measured ones, and within 25% four times in five, though small ones can be far off."}, "notes": ["The gradients are for atoms at rest. Vzz is the tensor's principal value of largest size. A coupling is the size of eQVzz/h, for the isotope's tabulated quadrupole moment Q (Stone, IAEA, INDC(NDS)-0833, 2021). A site's number counts its element's sites in the structure's order.", "The remaining notes are on the crystal's structure and ground state.", "The gap of a halide in r²SCAN+rVV10 is typically 25 to 35% too narrow, by our tests."], "caution": "The crystal's structure or ground state is in some doubt; see the notes after the results.", "values": {"sites": {"Ga1": {"Vzz_1e21_V_per_m2": -1.66, "asymmetry": 0.42, "isotope": "69Ga", "quadrupole_coupling_size_MHz": 6.86, "highest_NQR_line_MHz": 3.53}, "Ga2": {"Vzz_1e21_V_per_m2": 8.54, "asymmetry": 0.38, "isotope": "69Ga", "quadrupole_coupling_size_MHz": 35.3, "highest_NQR_line_MHz": 18.1}, "Ga3": {"Vzz_1e21_V_per_m2": 6.84, "asymmetry": 0.14, "isotope": "69Ga", "quadrupole_coupling_size_MHz": 28.3, "highest_NQR_line_MHz": 14.2}, "Cl1": {"Vzz_1e21_V_per_m2": 18.2, "asymmetry": 0.15, "Vzz_axis": "towards a neighbouring Ga", "isotope": "35Cl", "quadrupole_coupling_size_MHz": 36.0, "highest_NQR_line_MHz": 18.1}, "Cl2": {"Vzz_1e21_V_per_m2": 17.4, "asymmetry": 0.32, "Vzz_axis": "towards a neighbouring Ga", "isotope": "35Cl", "quadrupole_coupling_size_MHz": 34.4, "highest_NQR_line_MHz": 17.5}, "Cl3": {"Vzz_1e21_V_per_m2": 17.6, "asymmetry": 0.23, "Vzz_axis": "towards a neighbouring Ga", "isotope": "35Cl", "quadrupole_coupling_size_MHz": 34.7, "highest_NQR_line_MHz": 17.5}, "Cl4": {"Vzz_1e21_V_per_m2": 17.2, "asymmetry": 0.41, "Vzz_axis": "towards a neighbouring Ga", "isotope": "35Cl", "quadrupole_coupling_size_MHz": 33.9, "highest_NQR_line_MHz": 17.4}, "Cl5": {"Vzz_1e21_V_per_m2": 20.1, "asymmetry": 0.08, "Vzz_axis": "towards a neighbouring Ga", "isotope": "35Cl", "quadrupole_coupling_size_MHz": 39.7, "highest_NQR_line_MHz": 19.9}, "Cl6": {"Vzz_1e21_V_per_m2": 17.9, "asymmetry": 0.17, "Vzz_axis": "towards a neighbouring Ga", "isotope": "35Cl", "quadrupole_coupling_size_MHz": 35.3, "highest_NQR_line_MHz": 17.7}, "Cl7": {"Vzz_1e21_V_per_m2": -15.2, "asymmetry": 0.72, "Vzz_axis": "at 89° to its shortest bond (to Ga)", "isotope": "35Cl", "quadrupole_coupling_size_MHz": 30.0, "highest_NQR_line_MHz": 16.3}}}, "structure": {"cell": {"a": 11.651, "b": 8.671, "c": 10.446}, "sites": [["Ga", "4a", 0.0956, 0.1376, 0], ["Ga", "4a", 0.1151, 0.6217, 0.1088], ["Ga", "4a", 0.1757, 0.0741, 0.345], ["Cl", "4a", 0.0011, 0.8067, 0.1621], ["Cl", "4a", 0.0177, 0.1797, 0.28], ["Cl", "4a", 0.0324, 0.4555, -0.0175], ["Cl", "4a", 0.1542, 0.8713, 0.465], ["Cl", "4a", 0.2161, 0.5235, 0.2586], ["Cl", "4a", 0.2064, 0.545, 0.6886], ["Cl", "4a", 0.2427, 0.7522, -0.022]], "relaxed_in": "r²SCAN+rVV10", "starting_structure": "a measured one from the Crystallography Open Database"}, "ground_state": {"method": "r²SCAN+rVV10", "program": "dft", "energy_above_hull_meV_per_atom": 14, "magnetic_order": "none"}, "notes_on_the_results": {"notes": ["By Löwdin's projections, Cl1's p orbital along the axis of Vzz holds 1.59 electrons, and the two across it 1.90 each on average; Cl5's p orbital along the axis of Vzz holds 1.59 electrons, and the two across it 1.91 each on average; Cl6's p orbital along the axis of Vzz holds 1.60 electrons, and the two across it 1.89 each on average. These counts move charge from anions to cations, so they compare only between sites with like neighbours, and to about 0.03 electron. In our tests such counts followed large changes of a gradient, but not always those of about 10%.", "The remaining notes are on the crystal's structure and ground state.", "The crystal's relaxation moved far from the starting structure.", "Its volume ends 5% smaller than in the measured structure from which it began, which is beyond the usual error."]}, "run_times": {"this_property": ["r²SCAN+rVV10 single point with electric field gradients (40 atoms, 54 k-points): 59 s on 16 vCPUs (AMD EPYC).", "r²SCAN+rVV10 single point (40 atoms, 54 k-points): 81 s on 16 vCPUs (AMD EPYC).", "Together these used 37 vCPU-minutes."]}}